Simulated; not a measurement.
{"formula": "MgFe2P2", "space_group": "I4/mmm", "property": "optical response and colour of a metal", "method": {"name": "r²SCAN", "program": "dft", "known_error": "In our tests on 21 metals, its reflectance near 633 nm missed the measured one by 4 percentage points in the median, but by 19 to 28 in copper, TiN and AuAl₂, and in an earlier test by 38 in VN."}, "notes": ["The spectrum is that of independent particles, without local fields or spin–orbit coupling. The free electrons' damping isn't calculated, but taken as 0.1 eV. The transitions between bands are smeared by 0.1 eV, and their lifetimes, which would smooth peaks and dips, are left out.", "A reflectance is a flat surface's at normal incidence, and the colour is that of its mirror reflection in daylight. They and ε are means over polarisations. The film is free-standing and has that mean ε, and the sunlight is AM1.5G. The sphere is far smaller than the wavelength, and a value for a range is a mean over photon energy.", "These are the figures of the magnetic order that is given, and can change much with that order. The plasma energy and colour can be far off if the moments are false. Its magnetic order, with its orbitals, has less symmetry than the structure, and so adds to any difference between polarisations. Domains, or warmth, would average that part out.", "The lowest plasmon is taken as the first energy at which ε₁ rises through zero with an ε₂ under 2, or under 5 if that zero is sharp. The strongest peak of energy loss can lie far higher. Over 8 eV ε₁ often grazes zero, so the plasmon can be many eV wide, and another zero could have counted. Its energy hasn't been tested against measurement.", "The remaining notes are on the crystal's structure and ground state.", "r²SCAN puts the magnetic metals Cr, Fe and Co too low in energy beside many of their compounds, so one that has been made can seem unstable, most of all where that element is among its competing phases.", "In square sheets of Fe in tetrahedra, r²SCAN gives moments that are too large, and often a gap. Real crystals with such sheets are mostly metals, with smaller moments or, as in FeSe and LiFeAs, no magnetic order.", "r²SCAN can give a metal moments that are too large, or that the real one lacks, and can choose the wrong order."], "caution": "The crystal's structure or ground state is in some doubt; see the notes after the results.", "structure": {"cell": {"a": 3.775, "c": 9.051}, "sites": [["Mg", "2a", 0, 0, 0], ["Fe", "4d", 0, 0.5, 0.25], ["P", "4e", 0, 0, 0.3754]], "relaxed_in": "r²SCAN", "starting_structure": "a calculated one from the Alexandria database"}, "values": {"unscreened_plasma_energy_of_free_electrons_eV": 1.87, "polarisation_of_plasmon_and_onset": "along c", "lowest_plasmon_eV": 20.22, "interband_onset_eV": null, "reflectance_percent": {"450 nm": 38, "550 nm": 44, "633 nm": 46, "650 nm": 48}, "permittivity_at_633_nm": {"ε1": 4.5, "ε2": 16}, "interband_ε2": {"0.5 eV": 49, "0.75 eV": 32, "1 eV": 21, "1.25 eV": 17, "1.5 eV": 19, "2 eV": 15, "3 eV": 9.4, "5 eV": 12}, "colour_CIELAB": {"L*": 72, "a*": 0, "b*": 7, "C*": 7}, "sunlight_absorbed_by_an_opaque_piece_percent": 53, "daylight_through_a_10_nm_film_percent": 30, "width_of_hyperbolic_range_eV": null, "absorption_of_a_small_sphere_in_water_um2_per_um3": {"400 to 700 nm": 15, "700 to 1350 nm": 5.7}, "mean_interband_ε2_from_800_to_2500_nm": 25}, "ground_state": {"method": "r²SCAN", "program": "dft", "energy_above_hull_meV_per_atom": 76, "magnetic_order": "antiferromagnetic"}, "notes_on_the_results": {"notes": ["The free electrons' plasma energy is 1.87 eV (1.8 across c and 2.0 along c). The plasmon is given for light polarised along c, where the crystal conducts best. That polarisation's ε₁ first rises through zero at 0.19 eV, but with an ε₂ of 110 that is too damped to count as a plasmon. The lowest zero that is sharp, or has little loss, is the plasmon at 20.22 eV.", "Up to 8 eV, the mean ε₂ of the transitions between bands has a local peak of 13 at 4.9 eV. For light polarised along c, the ε₂ of the transitions between bands is already over 1 at 0.3 eV, the lowest energy that is looked at, so no onset is given. A clear window, in which it stays under 1 just above the plasmon, is looked for only where the plasmon lies under 5 eV.", "At 633 nm, depending on the polarisation, the reflectance runs from 45 to 49%, a contrast of 4 points.", "The absorption of a small sphere of it in water has no strong, clear peak between 0.5 and 5 eV, but rises to 40 μm² per μm³ by 5 eV. The sphere's plasmon needs ε₁ near −3.5 and a small ε₂.", "From 6.34 eV to 8 eV, the highest that is looked at, ε₁ is negative for one polarisation and positive for another, and that is the widest of several such stretches. But to count as hyperbolic it has to be larger in size than ε₂ in both, and no such range is 0.05 eV wide. Within that stretch it comes nearest at 7.36 eV, where ε is 1.2 + 5.9i across c and −2.1 + 7.7i along c.", "The order of its spins splits polarisations that the structure makes alike, so its contrast between polarisations and any hyperbolic range may owe something to that order, and aren't given as values.", "The remaining notes are on the crystal's structure and ground state.", "In its magnetic order, a distortion strains the crystal by up to 1.3%, which is averaged out in the structure that is given."]}, "run_times": {"this_property": ["r²SCAN single point with independent-particle optics (10 atoms, 672 k-points, 336-point k-mesh for the optics, 115 bands, k·p interpolation between the k-points, spin-polarised): 49 s on 16 vCPUs (AMD EPYC)."]}}